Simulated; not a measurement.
{"formula": "Hf2RhGe2", "space_group": "C2/m", "property": "orbital make-up of the electronic states", "method": {"name": "r²SCAN, with Löwdin's projections of the states", "program": "our DFT code", "known_error": "In our tests on 61 crystals, our DFT code and VASP agreed within 0.05 eV on a centre and 1 point on a share nine times in ten, but another choice of orbitals often changes a share by 10 to 60% of itself, and typically moves a centre by 0.1 eV, or by 0.3 for an early metal's d and 0.7 for a metal's p."}, "notes": ["Our DFT code projects the states on free atoms' orbitals, made orthogonal by Löwdin's method, and our own script averages over energy, so counts and shares are approximate.", "A shell's centre is the mean energy of the middle 80% of its filled states, over all its element's atoms, and its marks are the means around their 10% and 90% points. Its count includes its share of the bonds, so a formally empty shell has one too.", "Energies are from the Fermi level, and states are counted down to −12 eV, or −17 for Hf 5d, Ge 4s and Ge 4p. A shell may have gaps between its marks, so its centre is a mean and needn't be a level. Weight in a distant band can pull a mark far out, and the centre too.", "Densities of states are of both spins, and are converged to about 5%, except beside narrow peaks and in dips. Those at the Fermi level are averaged over about 0.1 eV, so beside a steep edge they take in its tail.", "The rest of the states lies in shells that aren't named, such as most elements' outer s, or in no orbital, as between the atoms. Most metals' empty p shells aren't projected on, so their neighbours' counts and shares take in part of that weight.", "These states are calculated without spin–orbit coupling, which would split Hf 5d."], "structure": {"cell": {"a": 10.1, "b": 4.028, "c": 9.563, "beta": 117.53}, "sites": [["Hf", "4i", 0.0054, 0, 0.1797], ["Hf", "4i", 0.1836, 0, 0.6032], ["Rh", "4i", 0.2826, 0, 0.1431], ["Ge", "4i", 0.3629, 0, 0.9304], ["Ge", "4i", 0.4683, 0, 0.6175]], "relaxed_in": "r²SCAN", "starting_structure": "a calculated one from the Alexandria database"}, "values": {"filled_shells": {"Hf 5d": {"electrons_per_atom": 3.1, "centre_eV": -2.57, "lower_mark_eV": -7.2, "upper_mark_eV": -0.5}, "Rh 4d": {"electrons_per_atom": 8.4, "centre_eV": -3.2, "lower_mark_eV": -5.3, "upper_mark_eV": -1.2}, "Ge 4s": {"electrons_per_atom": 1.3, "centre_eV": -9.75, "lower_mark_eV": -11.6, "upper_mark_eV": -5.4}, "Ge 4p": {"electrons_per_atom": 3.0, "centre_eV": -3.93, "lower_mark_eV": -6.9, "upper_mark_eV": -1.3}}, "states_at_the_fermi_level_per_eV_per_atom": 0.36, "mean_states_per_eV_per_atom_in_ranges_from_the_fermi_level": {"−1.5 to 0 eV": 0.53, "−0.3 to 0 eV": 0.41, "0 to 0.3 eV": 0.45, "0 to 1.5 eV": 0.41}, "shares_at_the_fermi_level_percent": {"Hf 5d": 57, "Rh 4d": 22, "Ge 4p": 15, "Ge 4s": 1, "the rest": 5}, "states_at_the_fermi_level_per_eV_per_atom_of_its_element": {"Hf 5d": 0.51, "Rh 4d": 0.39, "Ge 4s": 0.008, "Ge 4p": 0.13}}, "ground_state": {"method": "r²SCAN", "program": "our DFT code", "energy_above_hull_meV_per_atom": 35, "magnetic_order": "none"}, "notes_on_the_results": {"notes": ["Within 1.5 eV of the Fermi level the density of states, per eV and atom and averaged over about 0.1 eV, is highest (0.64) at −1.10 eV. Within 1.5 eV of the Fermi level it is lowest (0.26) at +1.40 eV."]}, "run_times": {"this_property": ["Our DFT code, r²SCAN single point with density of states (10 atoms, 10×10×10 k-mesh, 18×18×18 k-mesh for the density of states): 4.0 min on 16 vCPUs (Intel Xeon)."]}}